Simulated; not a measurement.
{"formula": "ZnTe0.489S0.511", "space_group": "F-43m", "property": "random alloy", "of": {"alloy": "ZnTe1-xSx", "x": 0.511}, "method": {"name": "r²SCAN+rVV10 on a special quasirandom cell of 90 atoms, at 0 K and without the entropy of mixing; the gap is HSE06's without spin–orbit coupling, self-consistent on one k-point, plus what a dense mesh adds in the end members, and with degenerate band edges averaged", "program": "The DFT code, and icet 4.0 for the arrangement", "known_error": "In our tests on 14 alloys of tetrahedral semiconductors, the gap (with spin–orbit coupling, where that was calculated) was on average 0.2 eV narrower than the measured one (mostly at low temperature); and outside the nitrides the bowing was on average 0.1 eV off, and usually too small."}, "notes": ["The distances are means over each shared site's 4 nearest atoms.", "The formation energy is relative to hcp Zn, trigonal Te and orthorhombic S₈.", "Our list of phases has no other structure of this formula, so none was compared."], "caution": "Some of these results are doubtful; see the notes after them.", "values": {"band_gap_eV": 2.25, "band_gap_with_spin_orbit_eV": 2.07, "gap_type": "direct", "valence_top_at": "Γ", "conduction_bottom_at": "Γ", "bowing_at_this_x_eV": 2.55, "bowing_with_spin_orbit_eV": 2.7, "end_members_gaps_in_this_structure_eV": {"ZnTe": 2.32, "ZnS": 3.43}, "mixing_energy_meV_per_atom": 52.3, "interaction_parameter_eV_per_shared_site": 0.419, "formation_energy_eV_per_atom": -0.706, "density_g_per_cm3": 5.13, "volume_Å3_per_atom": 23.32, "volume_above_vegards_law_percent": -0.2, "mean_nearest_neighbour_distances_Å": {"Zn–Te": 2.6, "Zn–S": 2.37}}, "structure": {"cell": {"a": 5.714}, "sites": [["Zn", "4a", 0, 0, 0], [{"Te": 0.489, "S": 0.511}, "4c", 0.25, 0.25, 0.25]], "relaxed_in": "r²SCAN+rVV10", "starting_structure": "one between the relaxed ZnTe and ZnS, both begun in the structure of ZnTe, which is a measured one from the Crystallography Open Database"}, "ground_state": {"method": "r²SCAN+rVV10", "program": "dft", "energy_above_hull_meV_per_atom": 52}, "notes_on_the_results": {"notes": ["The valence top is the mean of levels that lie up to 0.22 eV apart in this cell.", "The gap with spin–orbit coupling is HSE06's, less the 0.18 eV that the coupling takes from r²SCAN+rVV10's gap in this cell.", "The structure is the supercell's average, in ZnTe's symmetry, and the atoms lie up to 0.41 Å from its sites. A learned potential took the relaxation's first steps, and DFT finished it."]}, "run_times": {"this_property": ["r²SCAN+rVV10 single point, 7 runs (2 atoms): from 2 s (5×5×5 k-mesh) to 12 s (360 k-points) on 4 vCPUs, summing to 42 s.", "r²SCAN+rVV10 relaxation, 2 runs (2 atoms, 6×6×6 k-mesh, 4 steps): 6 to 7 s each on 4 vCPUs (Intel Xeon).", "r²SCAN+rVV10 relaxation (90 atoms, 2×2×2 k-mesh, 4 steps): 14 min on 16 vCPUs (AMD EPYC).", "r²SCAN+rVV10 single point with band energies, 6 runs (2 atoms): from 2 s (6×6×6 k-mesh, bands at 2 k-points) to 7 s (6×6×6 k-mesh, bands at 45 k-points) on 4 vCPUs, summing to 25 s.", "r²SCAN+rVV10 single point with band energies (90 atoms, 1 k-point, bands at 5 k-points): 5.7 min on 16 vCPUs (AMD EPYC).", "r²SCAN+rVV10+SOC single point with band energies, 4 runs (2 atoms): from 5 s (5×5×5 k-mesh, bands at 8 k-points) to 10 s (5×5×5 k-mesh, with a search for the band edges) on 4 vCPUs, summing to 30 s.", "r²SCAN+rVV10+SOC single point with band energies (90 atoms, 1 k-point, bands at 1 k-point): 69 min on 16 vCPUs (AMD EPYC).", "The learned potential PET-MAD, first guess at the structure, which DFT may not use (2 atoms): 8 s on 4 vCPUs (AMD EPYC).", "The learned potential PET-MAD, relaxations of the shaken end members, with the choice of their supercell (90 atoms): 42 s on 4 vCPUs (Intel Xeon).", "HSE06 single point with band energies, 4 runs (2 atoms, bands at 5 k-points): from 6 s (6×6×6 k-mesh) to 12 s (45 k-points) on 16 vCPUs, summing to 37 s.", "icet and the learned potential PET-MAD, search for a special quasirandom structure, and its relaxation to start DFT from (90 atoms): 42 s on 4 vCPUs (Intel Xeon).", "HSE06 single point with unfolded bands (90 atoms, 1 k-point, bands at 2 k-points): 22 min on 32 vCPUs (Intel Xeon).", "Together these used 36 vCPU-hours.", "Of these, the runs added for a random alloy's supercell used 36 vCPU-hours.", "Its runs, timed or not, include those on its pure end members."]}}